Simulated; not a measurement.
{"material": "Os(0001) on MoC(10−10) (tungsten carbide structure)", "family": "metal films on conducting carbides and nitrides", "design": {"metal": "Os(0001)", "substrate": "MoC(10-10)"}, "interface": "Os(0001) on MoC(10−10) (tungsten carbide structure)", "metal_structure": "hcp", "model": "A clean film on a clean face, at 0 K. It is strained to a common cell with at least six of its atoms to a layer, and never to a smaller one or a multiple of that, even where the two lattices match, so it usually meets the face at many different sites. The work of adhesion is the work to part them, or twice the metal's surface energy if that is less. The contact angle follows from it by the Young–Dupré equation.", "method": "r²SCAN+rVV10 with PAW at 450 eV, in the DFT code. The learned potential PET-MAD searched for the face's reconstruction and the film's placing, and DFT relaxed the lowest that it found, with the ceramic's lower half held and the film's outer layers rigid. There is no dipole correction. Each material's crystal and surface energy, and an insulator's band edges, were calculated once beforehand, and aren't among this design's timed runs.", "check_against_measurements": {"summary": "The work of adhesion was compared with published wetting, mostly read at second hand (Samsonov 1980, Xiao 1996, Nicholas 1998, Frage 2002, and others). Nearly all is of liquid drops, whose works were divided by 0.78, the median ratio of the liquids' measured tensions to the calculated surface energies. Only six pairs on these crystals were scored, too few for a verdict. Changes between Ag, Cu, Co and Ni on TiN were 0.89 J/m² off, against 1.68 for predicting none. The one change of substrate was 2.7 J/m² off, against a single doubtful angle for Co on ZrN, so the least change is supported only for a change of metal. On TiN and TiC, Ag, Cu, Co and Sn came out 0.5 to 1.2 J/m² too high. Pairs that reacted in the laboratory or were disputed were left out, though some are allowed here, such as Co on TiC. The angle was not scored, and the height is unchecked. Those six are all on the rock salt structure. Two that were found later, Cu on Mo₂C and Ag on Ti₂SnC, were missed by 0.1 and 0.2 J/m². The second was calculated to wet fully, so its value is just twice silver's surface energy. The other structures are unchecked, as are films of Sb, Bi and compounds.", "properties": {"work of adhesion": {"bar": "missed, with an error in a change of 1.30 J/m² where at most 0.45 was allowed, on 4 independent changes where 8 were needed", "least_change_taken_as_resolved": "1.5 J/m²"}}}, "work_of_adhesion_J_per_m2": 5.37, "work_to_part_J_per_m2": 5.37, "work_to_part_before_sides_relax_J_per_m2": 6.13, "work_to_part_by_PET_MAD_J_per_m2": 4.34, "given_back_as_sides_relax_J_per_m2": {"film": 0.18, "ceramic": 0.58}, "contact_angle_degrees": 62, "metal_surface_energy_J_per_m2": 3.64, "ceramic_surface_energy_mean_of_both_faces_J_per_m2": 3.73, "first_layer_above_highest_ceramic_atom_angstrom": 1.53, "first_layer_to_nearest_ceramic_atom": {"Os–Mo": {"least_angstrom": 2.75, "mean_angstrom": 2.89, "film_atoms": 14, "film_atoms_near_the_least": 13, "near_means_within_angstrom": 0.35}, "Os–C": {"least_angstrom": 2.01, "mean_angstrom": 2.11, "film_atoms": 14, "film_atoms_near_the_least": 14, "near_means_within_angstrom": 0.35}}, "in_the_top_angstrom_of_a_cell_of_the_bare_face": "1 C and 1 Mo", "area_angstrom2": 90.0, "film_principal_strains": [0.0437, -0.0462], "angle_as_laid_between_film_shortest_in_plane_bond_and_face_shortest_repeat_degrees": 21.7, "k_mesh": [3, 3, 1], "crystals": ["MoC is indexed in P-6m2, with a = 2.906 Å, c = 2.815 Å, as DFT relaxed it. It started from the Materials Project's entry mp-2305, which PET-MAD relaxed first."], "structure_relaxed_by_PET_MAD": {"cell_angstrom": [[-8.718, 2.815, 0.0], [-5.812, -8.445, 0.0], [0.0, 0.0, 27.664]], "elements": ["Mo", "Mo", "Mo", "Mo", "Mo", "Mo", "Mo", "Mo", "Mo", "Mo", "Mo", "C", "C", "C", "C", "C", "C", "C", "C", "C", "C", "C", "Mo", "Mo", "Mo", "Mo", "Mo", "Mo", "Mo", "Mo", "Mo", "Mo", "Mo", "C", "C", "C", "C", "C", "C", "C", "C", "C", "C", "C", "Mo", "Mo", "Mo", "Mo", "Mo", "Mo", "Mo", "Mo", "Mo", "Mo", "Mo", "C", "C", "C", "C", "C", "C", "C", "C", "C", "C", "C", "Mo", "Mo", "Mo", "Mo", "Mo", "Mo", "Mo", "Mo", "Mo", "Mo", "Mo", "C", "C", "C", "C", "C", "C", "C", "C", "C", "C", "C", "Os", "Os", "Os", "Os", "Os", "Os", "Os", "Os", "Os", "Os", "Os", "Os", "Os", "Os", "Os", "Os", "Os", "Os", "Os", "Os", "Os", "Os", "Os", "Os", "Os", "Os", "Os", "Os", "Os", "Os", "Os", "Os", "Os", "Os", "Os", "Os", "Os", "Os", "Os", "Os", "Os", "Os", "Os", "Os", "Os", "Os", "Os", "Os", "Os", "Os", "Os", "Os", "Os", "Os", "Os", "Os"], "positions_angstrom": [[-7.26, -4.221, 5.885], [-10.166, -4.221, 5.885], [-13.072, -4.221, 5.885], [-4.354, -1.406, 5.885], [-7.26, -1.406, 5.885], [-10.166, -1.406, 5.885], [-4.354, -4.221, 5.885], [-7.26, -7.036, 5.885], [-10.166, -7.036, 5.885], [-7.26, 1.409, 5.885], [-1.448, -1.406, 5.885], [-8.713, -2.814, 5.5], [-11.619, -2.814, 5.5], [-5.808, -5.629, 5.5], [-5.808, 0.001, 5.5], [-8.713, 0.001, 5.5], [-2.902, -2.814, 5.5], [-5.808, -2.814, 5.5], [-8.713, -5.629, 5.5], [-11.619, -5.629, 5.5], [-14.525, -5.629, 5.5], [-2.902, 0.001, 5.5], [-5.812, -5.63, 8.004], [-8.718, -5.63, 8.004], [-11.624, -5.63, 8.004], [-2.906, -2.815, 8.004], [-5.812, -2.815, 8.004], [-8.718, -2.815, 8.004], [-11.624, -2.815, 8.004], [-8.718, 2.814, 8.004], [-2.906, -0.0, 8.004], [-5.812, -0.0, 8.004], [-8.718, -0.0, 8.004], [-7.265, -4.222, 8.832], [-10.171, -4.222, 8.832], [-13.077, -4.222, 8.832], [-4.359, -1.408, 8.832], [-7.265, -1.408, 8.832], [-10.171, -1.408, 8.832], [-4.359, -4.222, 8.832], [-7.265, -7.037, 8.832], [-4.359, 1.407, 8.832], [-7.265, 1.407, 8.832], [-1.453, -1.408, 8.832], [-7.268, -5.635, 10.505], [-10.174, -5.634, 10.512], [-13.081, -5.633, 10.515], [-4.357, -2.812, 10.507], [-7.264, -2.814, 10.499], [-10.17, -2.815, 10.492], [-4.36, -5.631, 10.493], [-1.451, -0.005, 10.522], [-4.359, 0.001, 10.526], [-7.265, 0.005, 10.516], [-10.168, 0.002, 10.511], [-8.714, -4.226, 11.333], [-11.63, -4.222, 11.307], [-5.823, -7.046, 11.32], [-5.805, -1.392, 11.356], [-8.708, -1.414, 11.311], [-2.903, -4.23, 11.31], [-5.817, -4.233, 11.329], [-8.732, -7.067, 11.381], [-5.814, 1.399, 11.381], [-8.719, 1.406, 11.368], [-2.902, -1.402, 11.381], [-5.83, -5.626, 13.008], [-8.735, -5.63, 13.022], [-11.639, -5.615, 13.013], [-2.896, -2.833, 13.01], [-5.804, -2.828, 13.004], [-8.704, -2.823, 13.013], [-11.624, -2.814, 13.004], [-5.84, -8.446, 13.061], [-2.91, -0.016, 13.09], [-5.806, 0.0, 13.081], [-8.688, -0.014, 13.025], [-7.26, -4.234, 13.907], [-10.186, -4.217, 13.728], [-13.108, -4.235, 13.671], [-4.389, -1.491, 13.969], [-7.225, -1.399, 13.725], [-10.133, -1.399, 13.68], [-4.362, -4.232, 13.779], [-7.298, -7.046, 13.754], [-10.184, -6.941, 14.122], [-7.258, 1.431, 13.939], [-1.454, -1.475, 13.95], [-8.645, 1.355, 15.551], [-11.301, 0.789, 15.69], [-12.467, -1.895, 15.686], [-13.416, -4.436, 15.666], [-13.018, 2.735, 15.572], [-13.967, 0.202, 15.707], [-15.18, -2.481, 15.727], [-10.3, 3.388, 15.634], [-15.766, 2.06, 15.668], [-16.753, -0.5, 15.724], [-17.838, -3.106, 15.758], [-18.463, 1.491, 15.669], [-19.458, -1.081, 15.664], [-14.705, 4.749, 15.636], [-8.841, 2.886, 17.812], [-11.547, 2.302, 17.832], [-12.563, -0.32, 17.844], [-13.622, -2.94, 17.811], [-13.225, 4.284, 17.845], [-14.241, 1.7, 17.816], [-15.253, -0.908, 17.847], [-16.324, -3.562, 17.821], [-15.91, 3.699, 17.828], [-16.94, 1.087, 17.842], [-17.969, -1.514, 17.826], [-9.87, 0.284, 17.805], [-10.913, -2.329, 17.837], [-20.676, -2.136, 17.794], [-8.654, 1.344, 20.008], [-11.352, 0.74, 20.008], [-12.39, -1.873, 20.008], [-13.428, -4.487, 20.008], [-13.013, 2.751, 20.008], [-14.051, 0.137, 20.008], [-15.088, -2.476, 20.008], [-10.314, 3.354, 20.008], [-15.711, 2.148, 20.008], [-16.749, -0.466, 20.008], [-17.787, -3.08, 20.008], [-18.41, 1.545, 20.008], [-19.447, -1.069, 20.008], [-14.673, 4.762, 20.008], [-8.861, 2.885, 22.164], [-11.56, 2.282, 22.164], [-12.598, -0.332, 22.164], [-13.635, -2.946, 22.164], [-13.22, 4.293, 22.164], [-14.258, 1.679, 22.164], [-15.296, -0.935, 22.164], [-16.334, -3.549, 22.164], [-15.919, 3.69, 22.164], [-16.956, 1.076, 22.164], [-17.994, -1.538, 22.164], [-9.899, 0.271, 22.164], [-10.937, -2.342, 22.164], [-20.693, -2.141, 22.164]]}, "structure_relaxed_by_DFT": {"cell_angstrom": [[-8.718, 2.815, 0.0], [-5.812, -8.445, 0.0], [0.0, 0.0, 27.664]], "elements": ["Mo", "Mo", "Mo", "Mo", "Mo", "Mo", "Mo", "Mo", "Mo", "Mo", "Mo", "C", "C", "C", "C", "C", "C", "C", "C", "C", "C", "C", "Mo", "Mo", "Mo", "Mo", "Mo", "Mo", "Mo", "Mo", "Mo", "Mo", "Mo", "C", "C", "C", "C", "C", "C", "C", "C", "C", "C", "C", "Mo", "Mo", "Mo", "Mo", "Mo", "Mo", "Mo", "Mo", "Mo", "Mo", "Mo", "C", "C", "C", "C", "C", "C", "C", "C", "C", "C", "C", "Mo", "Mo", "Mo", "Mo", "Mo", "Mo", "Mo", "Mo", "Mo", "Mo", "Mo", "C", "C", "C", "C", "C", "C", "C", "C", "C", "C", "C", "Os", "Os", "Os", "Os", "Os", "Os", "Os", "Os", "Os", "Os", "Os", "Os", "Os", "Os", "Os", "Os", "Os", "Os", "Os", "Os", "Os", "Os", "Os", "Os", "Os", "Os", "Os", "Os", "Os", "Os", "Os", "Os", "Os", "Os", "Os", "Os", "Os", "Os", "Os", "Os", "Os", "Os", "Os", "Os", "Os", "Os", "Os", "Os", "Os", "Os", "Os", "Os", "Os", "Os", "Os", "Os"], "positions_angstrom": [[-7.26, -4.221, 5.885], [-10.166, -4.221, 5.885], [-13.072, -4.221, 5.885], [-4.354, -1.406, 5.885], [-7.26, -1.406, 5.885], [-10.166, -1.406, 5.885], [-4.354, -4.221, 5.885], [-7.26, -7.036, 5.885], [-10.166, -7.036, 5.885], [-7.26, 1.409, 5.885], [-1.448, -1.406, 5.885], [-8.713, -2.814, 5.5], [-11.619, -2.814, 5.5], [-5.808, -5.629, 5.5], [-5.808, 0.001, 5.5], [-8.713, 0.001, 5.5], [-2.902, -2.814, 5.5], [-5.808, -2.814, 5.5], [-8.713, -5.629, 5.5], [-11.619, -5.629, 5.5], [-14.525, -5.629, 5.5], [-2.902, 0.001, 5.5], [-5.812, -5.63, 8.004], [-8.718, -5.63, 8.004], [-11.624, -5.63, 8.004], [-2.906, -2.815, 8.004], [-5.812, -2.815, 8.004], [-8.718, -2.815, 8.004], [-11.624, -2.815, 8.004], [-8.718, 2.814, 8.004], [-2.906, -0.0, 8.004], [-5.812, -0.0, 8.004], [-8.718, -0.0, 8.004], [-7.265, -4.222, 8.832], [-10.171, -4.222, 8.832], [-13.077, -4.222, 8.832], [-4.359, -1.408, 8.832], [-7.265, -1.408, 8.832], [-10.171, -1.408, 8.832], [-4.359, -4.222, 8.832], [-7.265, -7.037, 8.832], [-4.359, 1.407, 8.832], [-7.265, 1.407, 8.832], [-1.453, -1.408, 8.832], [-7.265, -5.632, 10.517], [-10.171, -5.634, 10.527], [-13.079, -5.632, 10.521], [-4.363, -2.811, 10.522], [-7.269, -2.815, 10.514], [-10.17, -2.814, 10.507], [-4.362, -5.628, 10.507], [-1.456, -0.002, 10.527], [-4.36, 0.0, 10.54], [-7.265, 0.002, 10.522], [-10.174, 0.004, 10.523], [-8.714, -4.218, 11.352], [-11.63, -4.215, 11.323], [-5.823, -7.039, 11.332], [-5.81, -1.394, 11.368], [-8.71, -1.408, 11.33], [-2.907, -4.225, 11.33], [-5.818, -4.227, 11.354], [-8.726, -7.053, 11.388], [-5.814, 1.408, 11.393], [-8.72, 1.412, 11.366], [-2.904, -1.403, 11.391], [-5.828, -5.631, 13.013], [-8.746, -5.628, 13.021], [-11.653, -5.606, 13.013], [-2.888, -2.83, 13.019], [-5.806, -2.817, 13.009], [-8.703, -2.813, 13.018], [-11.626, -2.81, 12.99], [-5.84, -8.43, 13.028], [-2.902, -0.009, 13.086], [-5.814, -0.011, 13.072], [-8.692, -0.013, 13.006], [-7.269, -4.236, 13.888], [-10.195, -4.196, 13.714], [-13.108, -4.23, 13.664], [-4.396, -1.478, 13.951], [-7.238, -1.377, 13.717], [-10.137, -1.399, 13.674], [-4.351, -4.24, 13.77], [-7.291, -7.046, 13.746], [-10.17, -6.935, 14.115], [-7.269, 1.436, 13.901], [-1.433, -1.462, 13.924], [-8.633, 1.364, 15.526], [-11.269, 0.8, 15.686], [-12.449, -1.902, 15.67], [-13.401, -4.433, 15.646], [-13.015, 2.73, 15.549], [-13.919, 0.227, 15.682], [-15.171, -2.479, 15.72], [-10.275, 3.396, 15.605], [-15.756, 2.054, 15.654], [-16.717, -0.498, 15.715], [-17.846, -3.125, 15.745], [-18.439, 1.474, 15.639], [-19.436, -1.057, 15.635], [-14.706, 4.718, 15.6], [-8.82, 2.883, 17.795], [-11.532, 2.302, 17.804], [-12.556, -0.323, 17.818], [-13.599, -2.942, 17.798], [-13.211, 4.281, 17.831], [-14.228, 1.695, 17.8], [-15.238, -0.913, 17.822], [-16.314, -3.567, 17.797], [-15.899, 3.697, 17.797], [-16.925, 1.09, 17.83], [-17.954, -1.519, 17.798], [-9.859, 0.279, 17.785], [-10.886, -2.319, 17.824], [-20.662, -2.15, 17.767], [-8.644, 1.339, 19.946], [-11.342, 0.736, 19.946], [-12.38, -1.878, 19.946], [-13.418, -4.491, 19.946], [-13.003, 2.747, 19.946], [-14.041, 0.133, 19.946], [-15.079, -2.481, 19.946], [-10.304, 3.35, 19.946], [-15.701, 2.144, 19.946], [-16.739, -0.47, 19.946], [-17.777, -3.084, 19.946], [-18.4, 1.54, 19.946], [-19.438, -1.073, 19.946], [-14.664, 4.758, 19.946], [-8.852, 2.881, 22.101], [-11.55, 2.278, 22.101], [-12.588, -0.336, 22.101], [-13.626, -2.95, 22.101], [-13.21, 4.288, 22.101], [-14.248, 1.674, 22.101], [-15.286, -0.939, 22.101], [-16.324, -3.553, 22.101], [-15.909, 3.685, 22.101], [-16.947, 1.071, 22.101], [-17.985, -1.542, 22.101], [-9.889, 0.267, 22.101], [-10.927, -2.347, 22.101], [-20.683, -2.146, 22.101]]}, "notes_on_the_results": {"warnings": ["The ceramic's top, from which the height is taken, is at its highest C, and 0.46 Å above the bare face's. Of the atoms in its outer 1 Å, 6 of 11 C have risen by 0.11 to 0.46 Å. The rest have kept their heights within 0.1 Å."]}, "run_times": ["search of a film's placings with PET-MAD (144 atoms): 131 s on 16 vCPUs (AMD EPYC).", "r²SCAN+rVV10 relaxation of a slab, 5 runs (56 to 144 atoms): 60 to 875 s each on 16 vCPUs (AMD EPYC, Intel Xeon)."]}